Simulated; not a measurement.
{"material": "amorphous Hf₈₄Si₁₀La₆ oxide", "family": "optical oxide films and glasses", "design": {"base": "Hf", "second": "Si", "second_percent": 10, "third": "La", "third_percent": 6, "fourth": null, "fourth_percent": 0}, "nominal_atomic_percent": {"Hf": 28.28, "La": 2.02, "O": 66.33, "Si": 3.37}, "method": "One cell of this glass, which learned potentials quenched from the melt and DFT then relaxed. One cell's values scatter about the glass's. Springs kept the hot anions from pairing. So fast a quench leaves more disorder than a real glass has, and the composition may really crystallise or unmix. VASP then calculated the cells in r²SCAN+rVV10 at one k-point, without spin. A cell counts as relaxed if no force is over 0.15 eV/Å. A learned potential proposes how the ions follow a strain or a field, and directions in which it slides are pinned. That can leave one cell's modulus a fifth too high. The moduli are Voigt's averages, an upper bound. Neighbours are counted within 1.32 times the cation's usual distance to its three nearest anions, and their means are over the cations. The mean bond length averages each kind of bond's median. The formation energy is from the elements' crystals and molecules, whose runs had their own cutoff and k-meshes, with no correction. The electrons' responses are plain r²SCAN's. The spectrum is of independent electrons on a finer mesh, with the empty bands raised by HSE06's shift. Tauc's line is fitted where α is 30,000 to 200,000 per cm, and no gap is given where it ends well below the cells' lowest transitions. The index is at 633 nm, from ε∞ in a finite field, with that spectrum's dispersion.", "check_against_measurements": {"summary": "Against measurements on dense films and bulk glasses of oxides and oxynitrides, this method's mean error, and its root-mean-square error in a change, were: density 1% low and 5% (45 cases); Young's modulus 18% low and 21% (29 cases); index 1% high and 3% (34 cases); dielectric constant κ 3% low and 37% (76 cases); Tauc gap 13% low and 23% (31 cases, and 1 with no value). Over amorphous materials of all sorts, they were 1% high and 2% for 50 bond lengths, and 1% high and 13% for 53 coordination numbers. No formation energy or thermal conductivity was compared.", "properties": {"density": {"bar": "met", "least_change_taken_as_resolved": "12%"}, "Young's modulus": {"bar": "missed, with an error in a change of 21% (23% among films), against a bar of 11% and 64% for predicting no change", "least_change_taken_as_resolved": "26%"}, "refractive index": {"bar": "missed, with an error in a change of 4.1% among films, against a bar of 3.5% and 19% for predicting no change", "least_change_taken_as_resolved": "7%"}, "dielectric constant κ": {"bar": "missed, with an error in a change of 37% (45% among films), against a bar of 15% and 90% for predicting no change", "least_change_taken_as_resolved": "57%"}, "Tauc gap": {"bar": "missed, with an error in a change of 23%, against a bar of 9% and 39% for predicting no change", "least_change_taken_as_resolved": "26%"}, "mean bond length": {"bar": "missed, with an error in a change of 2.7% among films, against a bar of 2% and 22% for predicting no change", "least_change_taken_as_resolved": "4%"}, "mean coordination number": {"bar": "missed, with an error in a change of 13% (15% among films), against a bar of 10% and 69% for predicting no change", "least_change_taken_as_resolved": "17%"}}}, "atoms_in_the_cell": {"Hf": 29, "La": 2, "O": 67, "Si": 3}, "density_g_per_cm3": 9.241, "youngs_modulus_gpa": 152.438, "mean_coordination": 6.559, "mean_bond_length_angstrom": 2.119, "formation_energy_ev_per_atom": -3.662, "static_dielectric_constant": 19.688, "refractive_index": 2.105, "tauc_gap_ev": 5.313, "bulk_modulus_gpa": 135.535, "shear_modulus_gpa": 58.069, "electronic_dielectric_constant": 4.305, "hse06_gap_between_levels_at_gamma_ev": 5.072, "failures": [], "structure_from_the_learned_potential": {"cubic_cell_side_angstrom": 10.666, "positions_angstrom": {"Hf": [[1.711, 3.842, 9.522], [8.472, 0.024, 7.097], [1.448, 5.481, 6.369], [8.031, 0.859, 4.261], [9.769, 4.119, 3.87], [6.809, 1.83, 9.863], [4.707, 1.819, 4.491], [3.801, 2.174, 0.768], [3.027, 7.777, 9.114], [0.98, 0.911, 5.276], [10.35, 9.249, 2.136], [7.316, 7.206, 3.846], [5.442, 9.675, 2.107], [2.217, 3.719, 3.441], [5.645, 9.634, 9.271], [4.741, 9.376, 6.017], [6.87, 3.426, 6.622], [4.892, 4.812, 8.96], [7.429, 7.168, 7.798], [9.713, 8.066, 5.644], [0.051, 7.049, 8.776], [1.275, 6.491, 1.452], [3.642, 1.703, 7.954], [0.04, 1.868, 1.593], [8.098, 7.362, 0.455], [9.341, 4.399, 0.035], [4.031, 6.618, 4.233], [2.699, 9.828, 3.112], [4.609, 6.715, 1.214]], "La": [[6.671, 3.836, 2.587], [0.844, 0.024, 9.172]], "O": [[7.915, 7.083, 5.827], [5.573, 3.52, 5.172], [1.862, 1.056, 7.176], [9.185, 8.639, 7.754], [1.606, 8.379, 7.626], [6.449, 10.569, 0.533], [1.124, 7.323, 5.17], [9.353, 3.492, 1.839], [0.366, 9.591, 5.937], [4.525, 8.554, 0.028], [2.409, 1.768, 9.7], [1.766, 5.922, 8.414], [5.613, 5.601, 10.64], [6.543, 7.824, 1.796], [3.021, 5.096, 5.066], [8.872, 6.368, 9.36], [9.721, 1.354, 8.128], [9.257, 8.139, 3.629], [8.417, 3.325, 9.187], [7.225, 0.21, 8.692], [9.711, 1.093, 5.554], [8.759, 9.381, 0.755], [8.367, 1.401, 0.473], [5.62, 5.934, 3.183], [4.704, 10.319, 4.022], [3.555, 3.976, 10.413], [5.773, 2.926, 8.275], [3.902, 9.486, 8.185], [2.877, 6.611, 0.167], [1.09, 8.312, 9.952], [4.602, 0.817, 6.372], [0.406, 2.459, 3.548], [4.34, 6.563, 8.317], [10.051, 7.352, 1.205], [6.303, 1.58, 3.326], [0.456, 5.399, 10.458], [2.667, 2.048, 4.633], [8.259, 5.478, 3.763], [0.893, 10.563, 3.418], [3.106, 5.811, 2.523], [9.257, 0.506, 2.529], [3.398, 7.791, 5.909], [3.193, 3.683, 7.9], [10.31, 6.424, 6.88], [0.495, 0.038, 0.791], [4.812, 0.965, 9.595], [6.593, 5.304, 7.658], [7.971, 5.454, 1.014], [2.599, 9.882, 5.239], [7.201, 1.376, 6.2], [0.678, 5.065, 2.737], [4.016, 8.22, 2.727], [6.231, 8.836, 7.324], [1.971, 2.684, 1.606], [5.786, 2.742, 0.62], [0.103, 2.833, 10.427], [8.268, 2.868, 4.149], [6.958, 8.061, 9.606], [4.148, 3.053, 2.78], [0.6, 4.178, 5.249], [8.214, 9.71, 5.383], [0.325, 3.772, 7.997], [7.271, 10.066, 2.79], [5.64, 7.917, 4.796], [3.713, 0.228, 1.708], [1.511, 8.344, 2.32], [8.843, 3.597, 6.665]], "Si": [[7.999, 0.049, 1.345], [9.574, 2.988, 7.96], [1.82, 8.597, 6.003]]}}, "structure_relaxed_by_dft": {"cubic_cell_side_angstrom": 10.591, "positions_angstrom": {"Hf": [[1.691, 3.793, 9.75], [8.525, 10.581, 7.008], [1.619, 4.937, 6.673], [7.931, 0.802, 4.196], [9.704, 3.965, 4.194], [6.769, 1.814, 9.689], [4.662, 1.739, 4.405], [3.827, 2.165, 0.81], [2.948, 7.72, 9.129], [0.957, 1.068, 5.278], [10.291, 9.197, 2.074], [7.269, 7.074, 3.825], [5.364, 9.575, 2.08], [2.19, 3.728, 3.44], [5.635, 9.54, 9.195], [4.69, 9.305, 6.019], [6.864, 3.378, 6.439], [4.879, 4.825, 8.816], [7.379, 7.111, 7.688], [9.711, 8.081, 5.452], [0.038, 7.104, 8.498], [1.207, 6.391, 1.63], [3.668, 1.76, 7.903], [10.568, 1.875, 1.568], [8.052, 7.295, 0.434], [9.237, 4.315, 0.057], [4.003, 6.537, 4.262], [2.624, 9.705, 3.206], [4.565, 6.621, 1.235]], "La": [[6.668, 3.805, 2.534], [0.838, 0.116, 9.106]], "O": [[8.002, 6.987, 5.775], [5.452, 3.468, 5.113], [1.87, 1.23, 7.159], [9.142, 8.459, 7.632], [1.632, 8.285, 7.517], [6.375, 10.474, 0.501], [1.044, 7.889, 4.695], [9.26, 3.473, 1.888], [0.237, 9.738, 6.162], [4.491, 8.481, 0.044], [2.465, 1.746, 9.687], [1.697, 5.88, 8.596], [5.58, 5.646, 10.471], [6.49, 7.744, 1.763], [2.944, 5.036, 5.117], [8.899, 6.271, 9.251], [9.699, 1.417, 7.939], [9.096, 8.1, 3.514], [8.299, 3.312, 8.993], [7.297, 0.149, 8.639], [9.578, 1.162, 5.383], [8.703, 9.325, 0.692], [8.287, 1.418, 0.446], [5.571, 5.859, 3.114], [4.696, 10.158, 4.051], [3.642, 3.935, 10.299], [5.671, 2.911, 8.107], [3.878, 9.392, 8.12], [2.782, 6.59, 0.279], [0.981, 8.322, 9.789], [4.587, 0.837, 6.335], [0.404, 2.453, 3.476], [4.22, 6.539, 8.172], [9.976, 7.274, 1.235], [6.215, 1.507, 3.199], [0.471, 5.145, 0.168], [2.668, 1.949, 4.44], [8.241, 5.367, 3.802], [0.826, 10.469, 3.459], [3.046, 5.683, 2.584], [9.158, 0.522, 2.493], [3.29, 7.829, 5.728], [3.07, 3.768, 7.809], [0.054, 6.34, 6.552], [0.498, 0.071, 0.788], [4.83, 0.932, 9.462], [6.541, 5.254, 7.506], [7.867, 5.395, 0.982], [2.54, 10.023, 5.334], [7.178, 1.352, 6.209], [0.598, 5.096, 3.125], [3.99, 8.102, 2.755], [6.223, 8.781, 7.261], [1.895, 2.929, 1.421], [5.79, 2.72, 0.559], [10.583, 2.665, 10.276], [8.038, 2.861, 4.217], [6.938, 7.977, 9.509], [4.109, 3.033, 2.704], [0.785, 3.609, 5.468], [8.134, 9.633, 5.304], [0.324, 3.84, 8.104], [7.205, 9.952, 2.738], [5.626, 7.721, 4.882], [3.64, 0.238, 1.789], [1.545, 8.363, 2.116], [8.899, 3.707, 6.498]], "Si": [[7.908, 0.046, 1.299], [9.523, 3.038, 7.853], [1.755, 8.689, 5.939]]}}, "run_times": ["melt and quench on the learned potential PET-MAD-S 1.6 (with VASP's single points, to correct its pressure), 6 runs (98 to 101 atoms): 5,110 to 6,016 s each on 4 vCPUs (AMD EPYC).", "r²SCAN+rVV10 relaxation in VASP, 6 runs (98 to 101 atoms): 539 to 3,450 s each on 16 vCPUs (AMD EPYC, Intel Xeon).", "r²SCAN response to a field in VASP, 4 runs (98 to 101 atoms): 2,064 to 3,236 s each on 16 vCPUs (AMD EPYC).", "r²SCAN+rVV10 force constants in VASP, 4 runs (98 to 101 atoms): 621 to 911 s each on 16 vCPUs (AMD EPYC, Intel Xeon).", "r²SCAN+rVV10 elastic constants in VASP, 6 runs (98 to 101 atoms): 1,105 to 1,904 s each on 16 vCPUs (AMD EPYC).", "HSE06 levels in VASP, 4 runs (98 to 101 atoms): 326 to 428 s each on 16 vCPUs (AMD EPYC).", "r²SCAN optical spectrum in VASP, 4 runs (98 to 101 atoms): 695 to 950 s each on 16 vCPUs (AMD EPYC, Intel Xeon)."]}